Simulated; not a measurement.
{"property": "hyperfine couplings of a paramagnetic defect, as ESR and ENDOR would see them", "host": "bulk hexagonal BN", "formula": "BN", "defect": "a vacancy of B", "symbol": "v_B", "charge": -2, "spin_S": "1/2", "method": "Every coupling is calculated by DFT, and not measured, in the plane-wave PAW program VASP 6.6.1 (a patched build), with the tensors as in Szász, Hornos, Marsman and Gali (Phys. Rev. B 88, 075202). Each is under its method's name: the screened hybrid HSE06; DD-PBE0, an unscreened hybrid with a share of 1/ε∞ = 0.262 of exact exchange (with ε∞ from r²SCAN in our DFT code); the meta-GGA r²SCAN; or the GGA PBEsol. With less exact exchange a trapped carrier tends to spread further. The cell has 168 sites, on the measured lattice (Wyckoff, Crystal Structures, volume 1, 1963), with the Γ point alone, a cutoff of 400 eV and the PAW files B and N. The starting structure and the spin came from an earlier search over sites, shapes and spins, in r²SCAN and HSE06 in our DFT code. HSE06 relaxed it at that spin, aiming at forces under 0.05 eV/Å. Each method was then made self-consistent at that one structure and spin, from HSE06's orbitals. The contact term includes VASP's perturbative term for the core's polarisation at B and N, which VASP finds with a GGA's potential in every method. The calculation is scalar-relativistic, with no spin–orbit coupling, and so has no g shift and no orbital term. It has no vibrations either. Nuclear spins, moments and abundances are from EasySpin's table, after Stone (IAEA INDC(NDS)-0658 and 0650).", "lab_check": "For nuclei other than transition-metal guests' own, the method passed its check against 73 measured couplings of 45 centres: HSE06's median error in a coupling's size was 7%, with 65 within 30%. DD-PBE0's was 7%, r²SCAN's 10% and PBEsol's 19%. HSE06's median error in 16 measured quadrupole couplings' sizes was 8%, and 58 of 71 centres had the point group of their source's model. Signs weren't checked, and many of the measured values were read from abstracts or from others' tables. Another 8 measured centres have no finished calculation.", "known_error": "In tests in HSE06 on a few centres, the largest coupling of the atom with the most spin changed by up to 7% in a cell twice as large (5 centres, in SiC, AlN, Si₃N₄ and HfO₂), by up to 3% with a higher cutoff and finer grids (9 centres), and by under 1% when relaxed further (10). In the first two of those tests, weaker couplings changed by up to 11% and 6%. All of those were at the Γ point. For five more centres in smaller cells of InGaZnO₄, In₂O₃ and ZnO, three of them at a mean-value point, the higher cutoff and finer grids changed none by over 4%. In narrower gaps the spin reaches further, and the errors are larger: for Se⁺ in Si, in PBEsol, 512 sites on a mesh changed the nearest Si's coupling by about 20%, and a weaker one by over a factor of two. Each PAW file was tested on a few small radicals or free ions, against all-electron X2C in PySCF in the same functional, with the coupling's operator by our own code. Each isotope below has VASP's error in a for the worst test with s-like spin, and for the worst with pure p or d spin, whose a comes from polarisation alone, where there was such a test. Those errors are percentages of the all-electron HSE06 value, and a positive one lies on the side away from zero. With p or d spin, much of r²SCAN's and PBEsol's difference from HSE06 in a is this error in the core's treatment, so b and the atoms' spins compare the functionals more fairly. The field gradients weren't tested in that way. Quadrupole couplings of B, Zn, Ga, Ge and In may be somewhat off. Searching 61 defects again, with three times the random moves, found a lower state at 7 of their 183 stable charges (4%).", "definitions": "Couplings are for H = S·A·I, with the state's whole spin S, and include the sign of the isotope's magnetic moment. The isotropic part a is the contact term. The axial part b is half of the dipolar principal value of largest size, so an axial tensor has a + 2b along its axis and a − b across it. At g = 2, 28.0 MHz splits a line by 1 mT. Vzz is the electric field gradient's principal value of largest size, and η is |Vxx − Vyy|/|Vzz|. In the methods other than HSE06, b and Vzz are from the principal values whose axes lie nearest to HSE06's. An atom's spin is the net spin, in electrons, of all the space that is nearer to it than to any other atom, so a vacancy's is shared among its neighbours. The parts by angular momentum are those within its PAW sphere, which misses much of a diffuse orbital and can take in some of a neighbour's. Places are in Å from the defect's middle. They and the axes are in the Cartesian frame of the primitive cell below. A small v is a vacancy.", "structure_in_HSE06": {"in_words": "One N lies between the sites, with 3 B at 1.43 to 1.61 Å. A 3-fold site of N is empty, 1.03 Å from the N. A 3-fold site of B is empty, 1.98 Å from the N. The two empty sites are 1.45 Å apart. A host's atom between the sites, with an empty site beside it, has sometimes just swung aside, with its bonds whole.", "atoms_as_element_x_y_z_spin": ["N 0.00 -0.66 -0.66 0.00", "B 1.21 -1.17 -0.09 0.00", "B -1.22 -1.17 -0.09 0.00", "N 1.27 1.83 0.34 0.45", "N -1.27 1.83 0.34 0.45", "B 0.00 -0.41 -2.25 0.00"]}, "spin_on_all_atoms_by_element": {"HSE06": {"B": 0.01, "N": 0.99}, "DD-PBE0": {"B": 0.01, "N": 0.99}, "r²SCAN": {"B": 0.01, "N": 0.99}, "PBEsol": {"B": 0.04, "N": 0.96}}, "isotopes": {"¹⁴N": {"I": "1", "γ/2π_MHz/T": 3.078, "Q_barn": 0.02044, "natural_abundance_percent": 99.632, "tests_on_radicals": {"with s-like spin": {"all_electron_a_in_HSE06_MHz": 127, "VASP's_error_percent": {"HSE06": 2, "r²SCAN": 13, "PBEsol": 5}}, "with pure p spin": {"all_electron_a_in_HSE06_MHz": 26.2, "VASP's_error_percent": {"HSE06": 6, "r²SCAN": 67, "PBEsol": 22}}, "VASP's_error_in_b_in_HSE06_percent": 3}}, "¹¹B": {"I": "3/2", "γ/2π_MHz/T": 13.663, "Q_barn": 0.04059, "natural_abundance_percent": 80.1, "tests_on_radicals": {"with s-like spin": {"all_electron_a_in_HSE06_MHz": 375, "VASP's_error_percent": {"HSE06": 1, "r²SCAN": 2, "PBEsol": 4}}, "with pure p spin": {"all_electron_a_in_HSE06_MHz": -22.0, "VASP's_error_percent": {"HSE06": 99, "r²SCAN": -81, "PBEsol": 5}}, "VASP's_error_in_b_in_HSE06_percent": 2}}}, "about_the_shells": "No symmetry was imposed on the runs. The approximate point group has those of the crystal's operations that keep the nearby atoms within 0.07 Å (0.2 Å in a flexible network, if its bonds match), and the main spins and their couplings within 15%, in HSE06 or on a mesh if one was run. Spins and tensors are averaged over it, since the supercell and its k-point often have less symmetry than the defect. Where they split like nuclei by more than that, the group found is too low. A shell is the nuclei of one element that lie about as far from the defect's middle and whose principal values match within about 5% of the largest, by symmetry or by chance. Its values are their mean, and its place, neighbours and axis are those of one of them. Only the defect's own atoms, those with the most spin and the most strongly coupled are given, and none that lies nearly as close to the defect's image in the next cell. The values are for one frozen structure, whose spin can be gathered on fewer atoms than ESR finds. A real centre that hops or tunnels between like distortions shows their average, and one on another of the host's sites may differ.", "approximate_point_group": "Cs", "shells": [{"nucleus": "¹⁴N", "count": 1, "role": "the defect's own", "place_Å": "0.00 -0.66 -0.66", "from_the_nearest_atom_with_the_most_spin_Å": 2.97, "neighbours": "3 B at 1.43 to 1.61 Å", "spin_on_each_atom": {"HSE06": -0.001, "DD-PBE0": -0.001, "r²SCAN": 0.0, "PBEsol": 0.001}, "isotropic_a_MHz": {"HSE06": -0.94, "DD-PBE0": -0.99, "r²SCAN": -0.82, "PBEsol": -0.55}, "core's_part_of_a_in_HSE06_MHz": -0.01, "axial_b_MHz": {"HSE06": -0.12, "DD-PBE0": -0.12, "r²SCAN": -0.12, "PBEsol": -0.14}, "principal_values_in_HSE06_MHz": [-1.19, -0.92, -0.72], "axis_of_b_in_HSE06": "0.00 -0.33 0.94", "quadrupole_coupling_eQVzz/h_MHz": {"HSE06": -2.99, "DD-PBE0": -3.0, "r²SCAN": -2.96, "PBEsol": -2.68}, "η_in_HSE06": 0.37}, {"nucleus": "¹⁴N", "count": 2, "role": "the one with the most spin in HSE06", "place_Å": "-1.27 1.83 0.34", "neighbours": "2 B at 1.39 to 1.40 Å", "spin_on_each_atom": {"HSE06": 0.446, "DD-PBE0": 0.447, "r²SCAN": 0.442, "PBEsol": 0.425}, "spin_in_its_sphere_in_HSE06": {"s": 0.039, "p": 0.315}, "isotropic_a_MHz": {"HSE06": 100, "DD-PBE0": 101, "r²SCAN": 104, "PBEsol": 85.4}, "core's_part_of_a_in_HSE06_MHz": -21.5, "axial_b_MHz": {"HSE06": 22.0, "DD-PBE0": 22.1, "r²SCAN": 22.0, "PBEsol": 20.4}, "principal_values_in_HSE06_MHz": [144, 79.8, 76.6], "axis_of_b_in_HSE06": "0.90 -0.43 -0.04", "quadrupole_coupling_eQVzz/h_MHz": {"HSE06": -0.8, "DD-PBE0": -0.79, "r²SCAN": -0.77, "PBEsol": -0.86}, "η_in_HSE06": 0.97}, {"nucleus": "¹¹B", "count": 2, "place_Å": "-2.43 1.05 0.23", "from_the_nearest_atom_with_the_most_spin_Å": 1.4, "neighbours": "3 N at 1.40 to 1.49 Å", "spin_on_each_atom": {"HSE06": 0.011, "DD-PBE0": 0.011, "r²SCAN": 0.009, "PBEsol": 0.015}, "spin_in_its_sphere_in_HSE06": {"s": 0.002, "p": 0.003}, "isotropic_a_MHz": {"HSE06": 9.77, "DD-PBE0": 9.73, "r²SCAN": 6.72, "PBEsol": 11.7}, "core's_part_of_a_in_HSE06_MHz": 0.21, "axial_b_MHz": {"HSE06": 5.07, "DD-PBE0": 5.09, "r²SCAN": 5.07, "PBEsol": 4.76}, "principal_values_in_HSE06_MHz": [19.9, 5.91, 3.49], "axis_of_b_in_HSE06": "0.73 0.68 0.10", "quadrupole_coupling_eQVzz/h_MHz": {"HSE06": 3.45, "DD-PBE0": 3.47, "r²SCAN": 3.48, "PBEsol": 3.19}, "η_in_HSE06": 0.42}, {"nucleus": "¹¹B", "count": 2, "place_Å": "-1.24 3.21 0.35", "from_the_nearest_atom_with_the_most_spin_Å": 1.39, "neighbours": "3 N at 1.39 to 1.47 Å", "spin_on_each_atom": {"HSE06": -0.004, "DD-PBE0": -0.005, "r²SCAN": -0.006, "PBEsol": 0.001}, "spin_in_its_sphere_in_HSE06": {"s": -0.002, "p": -0.008}, "isotropic_a_MHz": {"HSE06": -7.89, "DD-PBE0": -8.14, "r²SCAN": -11.0, "PBEsol": -3.44}, "core's_part_of_a_in_HSE06_MHz": 1.69, "axial_b_MHz": {"HSE06": 3.36, "DD-PBE0": 3.37, "r²SCAN": 3.31, "PBEsol": 3.23}, "principal_values_in_HSE06_MHz": [-13.2, -9.36, -1.16], "axis_of_b_in_HSE06": "0.08 1.00 -0.01", "quadrupole_coupling_eQVzz/h_MHz": {"HSE06": 3.56, "DD-PBE0": 3.58, "r²SCAN": 3.6, "PBEsol": 3.3}, "η_in_HSE06": 0.4}, {"nucleus": "¹⁴N", "count": 2, "place_Å": "3.74 1.77 0.29", "from_the_nearest_atom_with_the_most_spin_Å": 2.47, "neighbours": "3 B at 1.44 to 1.49 Å", "spin_on_each_atom": {"HSE06": 0.021, "DD-PBE0": 0.021, "r²SCAN": 0.023, "PBEsol": 0.023}, "spin_in_its_sphere_in_HSE06": {"s": 0.003, "p": 0.015}, "isotropic_a_MHz": {"HSE06": 8.59, "DD-PBE0": 8.61, "r²SCAN": 9.57, "PBEsol": 8.65}, "core's_part_of_a_in_HSE06_MHz": -1.07, "axial_b_MHz": {"HSE06": 1.32, "DD-PBE0": 1.31, "r²SCAN": 1.43, "PBEsol": 1.4}, "principal_values_in_HSE06_MHz": [11.2, 7.29, 7.25], "axis_of_b_in_HSE06": "0.97 0.22 -0.04", "quadrupole_coupling_eQVzz/h_MHz": {"HSE06": -0.18, "DD-PBE0": -0.19, "r²SCAN": -0.13, "PBEsol": 0.05}, "η_in_HSE06": 0.74}, {"nucleus": "¹⁴N", "count": 2, "place_Å": "-2.51 3.96 0.34", "from_the_nearest_atom_with_the_most_spin_Å": 2.47, "neighbours": "3 B at 1.43 to 1.47 Å", "spin_on_each_atom": {"HSE06": 0.018, "DD-PBE0": 0.018, "r²SCAN": 0.021, "PBEsol": 0.021}, "spin_in_its_sphere_in_HSE06": {"s": 0.003, "p": 0.014}, "isotropic_a_MHz": {"HSE06": 7.41, "DD-PBE0": 7.42, "r²SCAN": 8.23, "PBEsol": 7.72}, "core's_part_of_a_in_HSE06_MHz": -0.99, "axial_b_MHz": {"HSE06": 1.2, "DD-PBE0": 1.19, "r²SCAN": 1.31, "PBEsol": 1.31}, "principal_values_in_HSE06_MHz": [9.81, 6.23, 6.2], "axis_of_b_in_HSE06": "0.74 -0.68 0.04", "quadrupole_coupling_eQVzz/h_MHz": {"HSE06": -0.06, "DD-PBE0": -0.07, "r²SCAN": -0.06, "PBEsol": -0.1}}, {"nucleus": "¹¹B", "count": 2, "place_Å": "4.98 1.06 0.30", "from_the_nearest_atom_with_the_most_spin_Å": 3.8, "neighbours": "3 N at 1.44 to 1.46 Å", "spin_on_each_atom": {"HSE06": 0.003, "DD-PBE0": 0.003, "r²SCAN": 0.004, "PBEsol": 0.004}, "spin_in_its_sphere_in_HSE06": {"s": 0.001, "p": 0.002}, "isotropic_a_MHz": {"HSE06": 4.75, "DD-PBE0": 4.72, "r²SCAN": 5.37, "PBEsol": 5.36}, "core's_part_of_a_in_HSE06_MHz": -0.25, "axial_b_MHz": {"HSE06": 0.71, "DD-PBE0": 0.7, "r²SCAN": 0.77, "PBEsol": 0.75}, "principal_values_in_HSE06_MHz": [6.17, 4.13, 3.97], "axis_of_b_in_HSE06": "0.88 -0.48 0.05", "quadrupole_coupling_eQVzz/h_MHz": {"HSE06": 3.67, "DD-PBE0": 3.7, "r²SCAN": 3.7, "PBEsol": 3.4}, "η_in_HSE06": 0.12}, {"nucleus": "¹¹B", "count": 2, "place_Å": "-2.51 5.39 0.36", "from_the_nearest_atom_with_the_most_spin_Å": 3.78, "neighbours": "3 N at 1.43 to 1.45 Å", "spin_on_each_atom": {"HSE06": 0.002, "DD-PBE0": 0.002, "r²SCAN": 0.002, "PBEsol": 0.002}, "spin_in_its_sphere_in_HSE06": {"p": 0.001}, "isotropic_a_MHz": {"HSE06": 2.02, "DD-PBE0": 1.98, "r²SCAN": 2.37, "PBEsol": 2.6}, "core's_part_of_a_in_HSE06_MHz": -0.12, "axial_b_MHz": {"HSE06": 0.53, "DD-PBE0": 0.53, "r²SCAN": 0.57, "PBEsol": 0.57}, "principal_values_in_HSE06_MHz": [3.08, 1.64, 1.34], "axis_of_b_in_HSE06": "-0.11 0.99 0.03", "quadrupole_coupling_eQVzz/h_MHz": {"HSE06": 3.7, "DD-PBE0": 3.72, "r²SCAN": 3.72, "PBEsol": 3.42}, "η_in_HSE06": 0.1}], "agreement_between_methods": {"about": "Each is against HSE06. The overlap is 1 − Σ|s − s′|/Σ(|s| + |s′|) over all atoms, and is 1 where their spins are the same. The counts and the mean are over the shells above that have a principal value of 5 MHz or more in HSE06, and the mean is of the changes' sizes, in the principal value whose axis lies nearest to that of HSE06's largest. DD-PBE0 has nearly HSE06's share of exact exchange in this host, so their agreement is little test.", "DD-PBE0": {"overlap_of_the_atoms'_spins": 1.0, "shells_with_the_same_sign_of_a": "6 of 6", "same_strongest_shell": true, "mean_change_in_the_largest_principal_value_percent": 1}, "r²SCAN": {"overlap_of_the_atoms'_spins": 0.99, "shells_with_the_same_sign_of_a": "6 of 6", "same_strongest_shell": true, "mean_change_in_the_largest_principal_value_percent": 12}, "PBEsol": {"overlap_of_the_atoms'_spins": 0.96, "shells_with_the_same_sign_of_a": "6 of 6", "same_strongest_shell": true, "mean_change_in_the_largest_principal_value_percent": 12}}, "host_crystal": {"space_group": "P6_3/mmc", "primitive_cell_Å": ["2.5040 0.0000 0.0000", "-1.2520 2.1685 0.0000", "0.0000 0.0000 6.6610"], "supercell_matrix": [[-2, 3, -1], [-2, 3, 1], [5, 3, -1]], "nearest_image_Å": 12.8}, "run_times": ["a rough start in PBEsol or PBEsol+U, an HSE06 relaxation, and the couplings in HSE06 and then in the three other methods, in VASP (167 atoms): 1,731 s on 16 vCPUs (AMD EPYC)."]}